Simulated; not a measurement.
{"formula": "Sr2AlMoO6", "space_group": "I4/mmm", "property": "surface energy and band edges", "of": {"face": "(1 1 0)", "terminations": ["Sr2O2, with AlMoO4 at 1.95 Å beneath it as cut", "AlMoO4, with Sr2O2 at 1.95 Å beneath it as cut"]}, "method": {"name": "r²SCAN+U (U = 2.7 eV on Mo) on a slab", "program": "dft", "known_error": "Magnets with a gap are untested, and on ten faces of other crystals ionisation energies were on average 0.8 eV too low in r²SCAN and 0.4 eV off in HSE06, and up to 1.7 and 1.1 too low. No slab in those tests had a U."}, "notes": ["Those differ slightly, which adds to the error of any difference between the runs, and can by itself fail a check.", "The slab was started in the crystal's magnetic order, and no other was tried at the face.", "The moments are sizes, for each element's outermost atoms, however deep those lie. Each is within a sphere whose radius is about 0.4 of its atom's shortest bond, so a change in that bond at the face changes the value by that alone.", "The cut breaks 26.9 Sr–O (2.73 to 2.77 Å), 3.4 Al–O (1.91 Å) and 3.4 Mo–O (2.00 Å) bonds per nm², for the two new faces together.", "The slab's two sides differ, so its energy and stress are their means, and any pair of numbers is in the order of the terminations.", "The slab is bare and stoichiometric. A learned potential (PET-OMat) chose its cut and starting positions, from which r²SCAN+U relaxed it, with its middle held. A reconstruction may have been missed.", "The remaining notes are on the crystal's structure and ground state.", "The gap in r²SCAN+U may be too narrow, but a U on Mo or W can also open a gap in a crystal that is really a metal.", "r²SCAN+U can choose the wrong magnetic order, or give one to a crystal that really has none.", "A U can give moments to a compound with one d electron that really has none, as it does the metal SrVO₃, and VO₂, whose ions really pair."], "caution": "Some of these results are doubtful; see the notes after them.", "values": {"mean_surface_energy_J_per_m2": 1.31, "ionisation_energy_eV": [2.63, 4.87], "electron_affinity_eV": [1.8, 4.04], "mean_tensile_surface_stress_averaged_over_directions_N_per_m": 2.4, "outer_atoms_move_out_from_slab_middle_A": [{"O": -0.01, "Sr": -0.17}, {"O": {"least": -0.07, "greatest": 0.11}, "Mo": -0.05, "Al": -0.12}], "moment_within_spheres_of_topmost_atoms_μB": [{"Mo": 0.52}, {"Mo": 0.5}], "their_moment_within_spheres_in_the_crystal_μB": [{"Mo": 0.5}, {"Mo": 0.5}]}, "structure": {"cell": {"a": 5.529, "c": 7.614}, "sites": [["Sr", "4d", 0, 0.5, 0.25], ["Al", "2a", 0, 0, 0], ["Mo", "2b", 0, 0, 0.5], ["O", "4e", 0, 0, 0.2507], ["O", "8h", 0.2439, 0.2439, 0]], "relaxed_in": "r²SCAN+U (U = 2.7 eV on Mo)", "starting_structure": "a calculated one from the Alexandria database", "slab": {"atoms": 60, "thickness_A": 23.5, "surface_cell": {"a": 5.46, "b": 5.46, "gamma": 88.5}}}, "ground_state": {"method": "r²SCAN+U", "program": "dft", "energy_above_hull_meV_per_atom": 0, "magnetic_order": "antiferromagnetic"}, "notes_on_the_results": {"notes": ["A calculation of the band edges in HSE06 failed.", "In the slab's middle, the orbitals that have a U started from the crystal's own filling. Near its faces they went on from a thinner slab's, which had started from that too. The free atoms were slightly shaken. Some or all of the outer Mo ions ended in another filling than the crystal's. The outer ions' other fillings weren't searched, and one may lie lower.", "Another cut of this face gives 1.46 J/m².", "The remaining notes are on the crystal's structure and ground state.", "The crystal's relaxation began in space group C2/m with 10 atoms in the primitive cell, and ended within 0.03 Å of the higher symmetry of space group I4/mmm.", "Against the structure on which the magnetic orders were first compared, the lowest one's relaxation shifts atoms by up to 0.06 Å."]}, "run_times": {"this_property": ["The learned potential PET-OMat, first guess at the structure, which DFT may not use (20 atoms): 9 s on 4 vCPUs (AMD EPYC).", "The learned potential PET-OMat, screening and relaxations of candidate slabs, 5 runs: from 48 s (at most 96 atoms, 1 face) to 12 min (at most 200 atoms, 5 faces) on 16 vCPUs, summing to 20 min.", "r²SCAN+U single point, 17 runs (spin-polarised): from 15 s (20 atoms, 180 k-points) to 38 min (100 atoms, 60 k-points, cell with vacuum) on 16 vCPUs, summing to 72 min.", "r²SCAN+U relaxation in a fixed cell, 10 runs (spin-polarised): from 61 s (20 atoms, 144 k-points, 6 steps) to 11 min (60 atoms, 25 k-points, cell with vacuum, 7 steps) on 16 vCPUs, summing to 46 min.", "r²SCAN+U single point with band energies, 5 runs (spin-polarised): from 9 s (20 atoms, 32 k-points, bands at 1 k-point) to 6.7 min (100 atoms, 18 k-points, bands at 22 k-points, cell with vacuum) on 16 vCPUs, summing to 15 min.", "HSE06 single point with band energies (20 atoms, 32 k-points, bands at 3 k-points, spin-polarised): 35 s on 16 vCPUs (AMD EPYC).", "PBEsol+U single point, 2 runs (20 atoms, 12 k-points, spin-polarised): 9 to 10 s each on 4 vCPUs (AMD EPYC).", "PBEsol+U search for the lowest filling of the orbitals (20 atoms, 12 k-points, spin-polarised, light settings): 35 s on 4 vCPUs (AMD EPYC).", "HSE06 single point with band energies (20 atoms, 32 k-points, bands at 3 k-points, spin-polarised): 3.5 min on 16 vCPUs (AMD EPYC).", "HSE06 single point, with its SCF unconverged, 2 runs (40 atoms, 9 k-points, spin-polarised, cell with vacuum): 2.4 to 12 min each on 16 vCPUs.", "HSE06 single point, 2 runs (spin-polarised, cell with vacuum): 24 min (40 atoms, 9 k-points) and 2.6 h (60 atoms, 6 k-points) on 16 vCPUs (Intel Xeon).", "r²SCAN+U single point (100 atoms, 16 k-points, spin-polarised, cell with vacuum): 14 min on 16 vCPUs (AMD EPYC).", "Together these used 98 vCPU-hours.", "These runs were for 5 cuts of its faces together."]}}